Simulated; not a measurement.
{"formula": "NiCrTiS4", "space_group": "Imma", "property": "relaxed structure and formation energy", "method": {"name": "r²SCAN", "program": "dft", "known_error": "On magnetic metals in our tests, it missed measured formation enthalpies by 0.08 eV per atom and volumes by 2% on average. Its competing phases and elements may have used any of our builds. Put on one zero, their energies agreed within 0.13 meV per atom in nine of ten, but about one magnetic run in fifty ended in another state."}, "notes": ["A learned potential took the relaxation's first steps, and DFT finished it. No distortion of lower symmetry was looked for, except any that an order of spins or orbitals brings, so the crystal may be unstable against one.", "The hull is built from a list of measured and predicted phases of these elements, in the same method. Most of those were relaxed by a learned potential and then loosely by DFT, which in a few left the potential's cell as it was.", "In our tests the cohesive energies of 22 transition metals missed by 0.4 eV per atom on average, and a compound carries its elements' errors in proportion.", "The states at the Fermi level are averaged over about 0.1 eV.", "A label such as S1 counts that element's sites, in the structure's order.", "Our list of phases has no other structure of this formula, so none was compared.", "Without a U, r²SCAN can turn an insulating sulfide or selenide with moments into a metal, as r²SCAN did GaV₄S₈ in our tests, though most such metals had no gap in HSE06 either.", "r²SCAN can give a metal moments that are too large, or that the real one lacks, and can choose the wrong order."], "values": {"formation_energy_eV_per_atom": -1.118, "energy_above_hull_meV_per_atom": 4, "cohesive_energy_eV_per_atom": 4.64, "band_gap_eV": 0.0, "states_at_fermi_level_per_eV_per_atom": 0.12, "unenhanced_sommerfeld_coefficient_mJ_per_K2_per_mol_of_atoms": 0.27, "density_g_per_cm3": 3.97, "volume_Å3_per_atom": 17.12, "magnetic_order": "ferrimagnetic", "kind_of_order_is_decided_in_this_method": true, "net_moment_μB_per_formula_unit": 1.99, "dimensions_of_bonding": 3, "is_polar": false, "nearest_neighbours_Å": {"Ni–S": 2.21, "Cr–S": 2.4, "Ti–S": 2.43}, "neighbours": {"Ni": "4 S (2 at 2.21 and 2 at 2.23 Å) [NiS₄ tetrahedron, angles 106 to 121°]", "Cr": "6 S (4 at 2.40 and 2 at 2.41 Å) [CrS₆ octahedron, angles 85 to 95°]", "Ti": "6 S (2 at 2.43 and 4 at 2.45 Å) [TiS₆ octahedron]", "S1": "1 Ni at 2.23 Å, 1 Cr at 2.41 Å and 2 Ti at 2.45 Å", "S2": "1 Ni at 2.21 Å, 2 Cr at 2.40 Å and 1 Ti at 2.43 Å"}, "shortest_distances_of_other_pairs_Å": {"Cr–Ti": 3.46, "Ti–Ti": 3.54, "Cr–Cr": 3.55, "Ni–Ti": 3.94}, "lowest_mixture_of_other_formulas": [{"formula": "NiCr2S4", "space_group": "I4_1md", "share_of_atoms": 0.5, "formation_energy_eV_per_atom": -0.9, "structure_is_from": "our own calculations"}, {"formula": "NiTi2S4", "space_group": "Cm", "share_of_atoms": 0.5, "formation_energy_eV_per_atom": -1.343, "structure_is_by_analogy": true}], "energy_above_that_mixture_meV_per_atom": 4}, "structure": {"cell": {"a": 7.074, "b": 7.109, "c": 9.53}, "sites": [["Ni", "4e", 0, 0.25, 0.6192], ["Cr", "4a", 0, 0, 0], ["Ti", "4c", 0.25, 0.25, 0.25], ["S", "8h", 0, 0.0125, 0.2528], ["S", "8i", 0.2285, 0.25, -0.0047]], "relaxed_in": "r²SCAN", "before_relaxation": {"source": "a calculated one, made by putting other elements into a structure from the Materials Project or the Crystallography Open Database and relaxing it with the learned potential PET-OMat", "space_group": "Imma", "cell": {"a": 6.855, "b": 7.042, "c": 9.787}, "sites": [["Ni", "4e", 0, 0.25, 0.6267], ["Cr", "4a", 0, 0, 0], ["Ti", "4c", 0.25, 0.25, 0.25], ["S", "8h", 0, 0.0037, 0.2458], ["S", "8i", 0.2377, 0.25, 0.0011]]}}, "notes_on_the_results": {"notes": ["Through its 4 S, Ni shares corners with 6 Cr and 6 Ti. Through its 6 S, Cr shares edges with 2 Cr and 4 Ti, and corners with 6 Ni. Through its 6 S, Ti shares edges with 4 Cr and 2 Ti, and corners with 6 Ni.", "The formation energy is relative to ferromagnetic fcc Ni, antiferromagnetic bcc Cr, ω-Ti (lower in r²SCAN than its usual form) and orthorhombic S₈.", "The NiCr₂S₄ in the mixture lies 10 meV per atom below a measured form, which is in space group C2/m (COD 1008079).", "It has no gap, as the valence and conduction bands overlap, by at least 0.46 eV."]}, "run_times": {"relaxation_and_ground_state": ["The learned potential PET-OMat, first guess at the structure, which DFT may not use (14 atoms): 8 s on 4 vCPUs (Intel Xeon).", "r²SCAN single point (14 atoms, 48 k-points, spin-polarised): 3.1 min on 4 vCPUs (AMD EPYC).", "r²SCAN single point (14 atoms, 192 k-points, spin-polarised, light settings): 29 s on 16 vCPUs (AMD EPYC).", "r²SCAN relaxation, 2 runs (spin-polarised): 22 s (14 atoms, 192 k-points, 6 steps) and 48 s (28 atoms, 96 k-points, 5 steps) on 16 vCPUs (AMD EPYC).", "r²SCAN single point (14 atoms, 192 k-points, light settings): 13 s on 4 vCPUs (AMD EPYC).", "r²SCAN single point, 28 runs (spin-polarised): from 8 s (14 atoms, 192 k-points, light settings) to 90 s (56 atoms, 64 k-points, light settings) on 16 vCPUs, summing to 18 min.", "r²SCAN single point with band energies, 3 runs (14 atoms, 7×7×7 k-mesh, spin-polarised): from 13 s (bands at 11 k-points) to 34 s (bands at 176 k-points) on 16 vCPUs (AMD EPYC), summing to 64 s.", "Together these used 5.8 vCPU-hours."]}}